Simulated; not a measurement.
{"formula": "CaCoIrB2", "space_group": "I-4m2", "property": "orbital make-up of the electronic states", "method": {"name": "r²SCAN, with Löwdin's projections of the states", "program": "our DFT code", "known_error": "In our tests on 61 crystals, our DFT code and VASP agreed within 0.05 eV on a centre and 1 point on a share nine times in ten, but another choice of orbitals often changes a share by 10 to 60% of itself, and typically moves a centre by 0.1 eV, or by 0.3 for an early metal's d and 0.7 for a metal's p."}, "notes": ["Our DFT code projects the states on free atoms' orbitals, made orthogonal by Löwdin's method, and our own script averages over energy, so counts and shares are approximate.", "A shell's centre is the mean energy of the middle 80% of its filled states, over all its element's atoms, and its marks are the means around their 10% and 90% points. Its count includes its share of the bonds, so a formally empty shell has one too.", "Energies are from the Fermi level, and states are counted down to −12 eV, or −17 for B 2p. A shell may have gaps between its marks, so its centre is a mean and needn't be a level. Weight in a distant band can pull a mark far out, and the centre too.", "Densities of states are of both spins, and are converged to about 5%, except beside narrow peaks and in dips. Those at the Fermi level are averaged over about 0.1 eV, so beside a steep edge they take in its tail.", "The rest of the states lies in shells that aren't named, such as most elements' outer s, or in no orbital, as between the atoms. Most metals' empty p shells aren't projected on, so their neighbours' counts and shares take in part of that weight.", "The empty d shell of Ca is projected on for the shares, and not for the counts.", "The d shell of Ca is wide enough to take in part of the neighbours' states, so its weight at the Fermi level can be too high.", "These states are calculated without spin–orbit coupling, which would split Ir 5d.", "The remaining notes are on the crystal's structure and ground state.", "r²SCAN puts the magnetic metals Cr, Fe and Co too low in energy beside many of their compounds, so one that has been made can seem unstable, most of all where that element is among its competing phases."], "values": {"filled_shells": {"Co 3d": {"electrons_per_atom": 7.9, "centre_eV": -1.96, "lower_mark_eV": -4.4, "upper_mark_eV": -0.7}, "Ir 5d": {"electrons_per_atom": 7.9, "centre_eV": -4.4, "lower_mark_eV": -7.3, "upper_mark_eV": -1.4}, "B 2p": {"electrons_per_atom": 2.6, "centre_eV": -3.95, "lower_mark_eV": -6.5, "upper_mark_eV": -1.4}}, "states_at_the_fermi_level_per_eV_per_atom": 0.15, "mean_states_per_eV_per_atom_in_ranges_from_the_fermi_level": {"−1.5 to 0 eV": 0.64, "−0.3 to 0 eV": 0.21, "0 to 0.3 eV": 0.16, "0 to 1.5 eV": 0.36}, "shares_at_the_fermi_level_percent": {"Co 3d": 32, "B 2p": 31, "Ca 3d": 18, "Ir 5d": 12, "the rest": 8}, "states_at_the_fermi_level_per_eV_per_atom_of_its_element": {"Ca 3d": 0.13, "Co 3d": 0.23, "Ir 5d": 0.088, "B 2p": 0.11}}, "structure": {"cell": {"a": 3.73, "c": 9.879}, "sites": [["Ca", "2a", 0, 0, 0], ["Co", "2c", 0, 0.5, 0.25], ["Ir", "2d", 0, 0.5, 0.75], ["B", "4e", 0, 0, 0.3347]], "relaxed_in": "r²SCAN", "starting_structure": "a calculated one from the Alexandria database"}, "ground_state": {"method": "r²SCAN", "program": "our DFT code", "energy_above_hull_meV_per_atom": 60, "magnetic_order": "none"}, "notes_on_the_results": {"notes": ["Within 1.5 eV of the Fermi level the density of states, per eV and atom and averaged over about 0.1 eV, is highest (1.01) at the lower end of that range. Within 1.5 eV of the Fermi level it is lowest (0.13) at −0.05 eV."]}, "run_times": {"this_property": ["Our DFT code, r²SCAN single point with density of states, 2 runs (5 atoms, 10×10×10 k-mesh, 19×19×19 k-mesh for the density of states): 46 s each on 4 vCPUs (AMD EPYC).", "Of these, the runs added for the analysis of the shells (methods run: r²SCAN) used 3.1 vCPU-minutes.", "Of these, the runs added for the analysis of the Fermi level (methods run: r²SCAN) used 3.1 vCPU-minutes.", "A calculation may also rest on runs that weren't added for it."]}}